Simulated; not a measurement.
{"formula": "In3AsSe6", "space_group": "P-1", "property": "point defect", "of": {"defect": "Sn on As's site"}, "method": {"name": "HSE06 supercell at one k-point, with the atoms held where r²SCAN+rVV10 left them after a search in PBEsol, and corrected for its size", "program": "VASP 6.6.1, with our DFT code for the band gap and the permittivities, and pydefect 0.10.1 for the correction", "known_error": "Twenty donors' levels were 0.13 eV from measured ones on average, but the eight deeper than 0.1 eV were 0.3 off and the worst 1.2."}, "notes": ["Charges from +1 to −1 were calculated, in a supercell of 60 atoms whose images lie 12.1 Å apart. There, at one mean-value k-point, away from Γ, VASP relaxed nine defect structures with PBEsol, and then, with r²SCAN+rVV10, the best at each charge that the defect held. A relaxation stops, often at its first step in the second functional, once it is predicted to gain under 4 meV more in the first or 8 meV in the second, and that gain is counted. One that runs out of steps may have up to 50 meV left. The size correction (after Kumagai and Oba) uses a static permittivity of 13.2 to 18.9 by axis.", "Only the nearest neighbours are listed, so longer bonds may be left out."], "caution": "The crystal's structure or ground state is in some doubt; see the notes after the results.", "values": {"host_band_gap_eV": 1.41, "stable_charges": [1, -1], "further_charges_may_be_stable": true, "transition_levels": [{"charges": "+1/-1", "above_valence_band_eV": 0.86, "below_conduction_band_eV": 0.56}]}, "structure": {"cell": {"a": 4.043, "b": 11.41, "c": 12.851, "alpha": 108.5, "beta": 92.4, "gamma": 102.27}, "sites": [["In", "2i", 0.0411, 0.1721, 0.1185], ["In", "2i", 0.2369, 0.6769, 0.2775], ["In", "2i", 0.347, 0.6409, 0.6429], ["As", "2i", 0.1261, 0.0899, 0.7663], ["Se", "2i", 0.0459, 0.192, 0.3383], ["Se", "2i", 0.2651, 0.5461, 0.4054], ["Se", "2i", 0.2572, 0.9506, 0.0939], ["Se", "2i", 0.2898, 0.3358, 0.8579], ["Se", "2i", 0.2704, 0.9144, 0.3806], ["Se", "2i", 0.3694, 0.6657, 0.8599]], "relaxed_in": "r²SCAN+rVV10", "starting_structure": "a calculated one from the Alexandria database"}, "ground_state": {"method": "r²SCAN+rVV10", "program": "our DFT code", "energy_above_hull_meV_per_atom": 35, "magnetic_order": "none"}, "notes_on_the_results": {"notes": ["VASP then ran HSE06 on three of the defect's structures and on the perfect cell, with the atoms held. Those are the states that were stable in r²SCAN or might become so, and the hybrid hasn't tested any other charge. The valence-band top is the perfect cell's highest level, moved by r²SCAN's step from its k-point to the true top, and the gap of 1.4 eV is HSE06's by our DFT code.", "As the Fermi level rises through the gap, the defect's charge goes from +1 to −1. (+1/−1) lies 0.86 eV above the valence-band top and 0.56 eV below the conduction-band bottom. It takes more than one electron at once, but there the charge 0 lies 0.02 eV higher, so near that a negative U isn't shown.", "Counting from the valence-band top, the study from r²SCAN+rVV10's energies, in the same gap, has (+1/0) at 0.77 eV; (0/−1) at 0.78 eV.", "At a charge of −1, it has 6 Se at 2.75 to 3.19 Å, where As had 6 Se at 2.41 to 3.21 Å, and lies 0.3 Å off the site. At a charge of +1, it has 6 Se at 2.58 to 2.91 Å, where As had 4 Se at 2.41 to 2.98 Å, and lies 0.3 Å off the site.", "The remaining notes are on the crystal's structure and ground state.", "The crystal's relaxation moved far from the starting structure.", "The crystal's strongest bonds, judged by their lengths, formed layers before its relaxation, and now form a three-dimensional network.", "At its size, the gap in r²SCAN+rVV10 is typically 20 to 40% too narrow, by our tests, and can be under half the real one."]}, "run_times": {"this_property": ["Our DFT code, r²SCAN single point, 2 runs (20 atoms): 23 s (20 k-points) and 40 s (90 k-points) on 4 vCPUs.", "Our DFT code, r²SCAN single point with band energies, 3 runs (20 atoms, 20 k-points): from 16 s (bands at 30 k-points) to 25 s (bands at 75 k-points) on 16 vCPUs, summing to 66 s.", "Our DFT code, r²SCAN single point with band energies, 2 runs (20 atoms): 33 s (48 k-points, bands at 4 k-points) and 1.9 min (20 k-points, bands at 61 k-points) on 4 vCPUs.", "Our DFT code, HSE06 single point with band energies (20 atoms, 24 k-points, bands at 6 k-points): 3.7 min on 32 vCPUs (AMD EPYC).", "Our DFT code, r²SCAN DFPT Γ-point phonons, permittivity and Born charges with their ground state (20 atoms, 32 k-points, further k-points of its own for the field's response): 5.3 min on 16 vCPUs (Intel Xeon).", "pydefect, finite-size charge corrections, 10 runs: 2 to 3 s each on 4 vCPUs (AMD EPYC), summing to 22 s.", "Its runs, timed or not, include those on the perfect crystal, and the semilocal search for the defect's structures."]}}